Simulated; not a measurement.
{"formula": "Y2In2SeS3", "space_group": "P3m1", "property": "spin–orbit splittings at the band edges", "method": {"name": "r²SCAN with spin–orbit coupling", "program": "dft", "known_error": "In our tests on 11 semiconductors with no atom heavier than tellurium, r²SCAN's split-off energies were typically 5% under the measured ones (in Carrier and Wei, arXiv:cond-mat/0403409), while its gaps are usually too narrow, and its spin splittings have had only one test against measurement (Sakano et al., arXiv:1205.3005)."}, "notes": ["The bands, and so the gap, were made self-consistent with spin–orbit coupling, with no atom moved."], "caution": "The crystal's structure or ground state is in some doubt; see the notes after the results.", "values": {"r²SCAN_gap_without_the_coupling_eV": 1.09, "r²SCAN_gap_with_the_coupling_eV": 1.04, "valence_top_at": "Γ", "conduction_bottom_at": "K", "valence_spin_splitting_meV": 0, "valence_spin_splitting_coefficient_α_eV_Å": "under 0.05", "conduction_spin_splitting_meV": 38}, "structure": {"cell": {"a": 3.983, "c": 15.096}, "sites": [["Y", "1a", 0, 0, 0], ["Y", "1a", 0, 0, 0.4925], ["In", "1b", "1/3", "2/3", 0.2438], ["In", "1c", "2/3", "1/3", 0.7508], ["Se", "1b", "1/3", "2/3", 0.6049], ["S", "1b", "1/3", "2/3", 0.9022], ["S", "1c", "2/3", "1/3", 0.1015], ["S", "1c", "2/3", "1/3", 0.3953]], "relaxed_in": "r²SCAN+rVV10", "starting_structure": "a calculated one from the Open Quantum Materials Database"}, "ground_state": {"method": "r²SCAN+rVV10", "program": "dft", "energy_above_hull_meV_per_atom": 87, "magnetic_order": "none"}, "notes_on_the_results": {"notes": ["Without the coupling, neither edge is a threefold level that lies clear of the other bands, so no split-off energy is given.", "Spins at the valence edge: the band's two branches lie within 1 meV of each other. Near Γ they have no splitting that is linear in k, or one with a coefficient under 0.05 eV Å. The fit gives about 0.006, which is too small to be resolved here.", "Spins at the conduction edge: the band's two branches lie 38 meV apart, with their spins along [0 0 1]. The edge is a valley away from the k-points at which time reversal makes them meet, so it has no linear coefficient. Of such points the band comes nearest to the edge at M, 180 meV higher, near which its branches part by 2αk, with α of 0.10 eV Å along [0 1 0] and next to nothing across it.", "The remaining notes are on the crystal's structure and ground state.", "At its size, the gap in r²SCAN+rVV10 is typically 20 to 40% too narrow, by our tests, and can be under half the real one."]}, "run_times": {"this_property": ["r²SCAN single point, 2 runs (8 atoms): 9 s (72 k-points) and 13 s (225 k-points) on 4 vCPUs (AMD EPYC).", "r²SCAN single point with band energies, 2 runs (8 atoms, 72 k-points): 9 s (bands at 14 k-points) and 20 s (bands at 56 k-points) on 4 vCPUs (AMD EPYC).", "r²SCAN+SOC single point with band energies (8 atoms, 72 k-points, with a search for the band edges over many further k-points): 19 s on 16 vCPUs (AMD EPYC).", "Together these used 8.5 vCPU-minutes."]}}